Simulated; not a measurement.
{"formula": "TbYCr2O8", "space_group": "F222", "property": "band gap", "method": {"name": "HSE06, without phonons or spin–orbit coupling", "program": "our DFT code", "known_error": "In our tests on 44 magnetic insulators of 3d metals, HSE06 missed the measured gap, mostly an edge of absorption, by 0.7 eV on average, and was usually too wide."}, "notes": ["The least direct gap is taken within one spin.", "HSE06's band edges were sought on its k-mesh, at points where the ground state's bands lie at or near their edges, and where its own levels pointed to a narrower gap. So a place that symmetry doesn't fix is usually taken from those bands, and is only rough.", "Real 4f levels can lie within the gap, and absorb light below it.", "HSE06 can hold up moments and open a false gap in a compound that is really a metal, as many with one d electron or a mixed valence are.", "Coordinates of k are in the reciprocal axes of the conventional cell.", "The remaining notes are on the crystal's structure and ground state.", "Tb is calculated as trivalent, with its 4f electrons held in the core, so their moment and levels are left out. Its PAW file is pslibrary's, regenerated with an added f projector that was set by agreement with VASP.", "r²SCAN+U can choose the wrong magnetic order, or give one to a crystal that really has none.", "With a U, an order of the d orbitals can distort a crystal far more than it really does."], "structure": {"cell": {"a": 6.25, "b": 10.078, "c": 10.081}, "sites": [["Tb", "4a", 0, 0, 0], ["Y", "4d", 0.25, 0.25, 0.75], ["Cr", "4b", 0, 0, 0.5], ["Cr", "4c", 0.25, 0.25, 0.25], ["O", "16k", 0.0762, 0.1564, 0.1614], ["O", "16k", 0.1733, 0.0889, 0.5939]], "relaxed_in": "r²SCAN+U (U = 1 eV on Cr)", "starting_structure": "a calculated one from the Alexandria database"}, "values": {"band_gap_eV": 1.98, "gap_type": "indirect", "valence_top_at": "near k = (0.44, 0.96, 0)", "conduction_bottom_at": "Γ", "least_direct_gap_eV": 2.3, "least_direct_gap_at": "near k = (0, 0.44, 0)", "sizes_of_the_largest_moments_within_atomic_spheres_μB": {"Cr": 0.79}}, "ground_state": {"method": "r²SCAN+U", "program": "our DFT code", "energy_above_hull_meV_per_atom": 0, "band_gap_eV": 0.38, "magnetic_order_without_4f_moments": "ferromagnetic"}, "notes_on_the_results": {"notes": ["Both edges belong to the majority spin.", "The remaining notes are on the crystal's structure and ground state.", "The crystal's structure is within 0.1 Å of space group I-4m2.", "The crystal's relaxation began in space group I-4m2 with 12 atoms in the primitive cell, and didn't keep that symmetry.", "Tb's filled 4f level can really lie above the anions' bands, and narrow the gap greatly. Tb₂O₃'s measured optical gap is 3.8 eV (quoted by Gillen et al., arXiv:1208.0503), while in our test HSE06 gave 5.1 with Tb's 4f shell frozen."]}, "run_times": {"this_property": ["Our DFT code, HSE06 single point with band energies (12 atoms, 45 k-points, bands at 10 k-points, spin-polarised): 2.2 min on 16 vCPUs (AMD EPYC)."]}}